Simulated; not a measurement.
{"formula": "Ba2ZnCl6", "space_group": "P2_1/c", "property": "spin–orbit splittings at the band edges", "method": {"name": "r²SCAN with spin–orbit coupling", "program": "dft", "known_error": "In our tests on 11 semiconductors with no atom heavier than tellurium, r²SCAN's split-off energies were typically 5% under the measured ones (in Carrier and Wei, arXiv:cond-mat/0403409), while its gaps are usually too narrow, and its spin splittings have had only one test against measurement (Sakano et al., arXiv:1205.3005)."}, "notes": ["The bands, and so the gap, were made self-consistent with spin–orbit coupling, with no atom moved.", "The crystal has an inversion, which with time reversal keeps every level twofold, so no band's spins are split.", "The remaining notes are on the crystal's structure and ground state.", "The gap of a halide in r²SCAN+rVV10 is typically 25 to 35% too narrow, by our tests."], "values": {"r²SCAN_gap_without_the_coupling_eV": 5.21, "r²SCAN_gap_with_the_coupling_eV": 5.2, "valence_top_at": "Γ", "conduction_bottom_at": "Γ", "valence_spin_splitting_meV": 0, "valence_spin_splitting_coefficient_α_eV_Å": 0, "conduction_spin_splitting_meV": 0, "conduction_spin_splitting_coefficient_α_eV_Å": 0}, "structure": {"cell": {"a": 6.558, "b": 7.78, "c": 11.414, "beta": 123.45}, "sites": [["Ba", "4e", 0.2849, 0.0992, 0.742], ["Zn", "2a", 0, 0, 0], ["Cl", "4e", 0.1663, 0.0147, 0.2466], ["Cl", "4e", 0.2115, 0.71, 0.044], ["Cl", "4e", 0.3546, 0.1656, 0.0402]], "relaxed_in": "r²SCAN+rVV10", "starting_structure": "a calculated one from the Alexandria database"}, "ground_state": {"method": "r²SCAN+rVV10", "program": "dft", "energy_above_hull_meV_per_atom": 14, "magnetic_order": "none"}, "notes_on_the_results": {"notes": ["Without the coupling, neither edge is a threefold level that lies clear of the other bands, so no split-off energy is given."]}, "run_times": {"this_property": ["r²SCAN single point (18 atoms, 24 k-points): 14 s on 4 vCPUs (Intel Xeon).", "r²SCAN single point (18 atoms, 80 k-points): 24 s on 16 vCPUs (Intel Xeon).", "r²SCAN single point with band energies (18 atoms, 24 k-points, bands at 73 k-points): 16 s on 16 vCPUs (Intel Xeon).", "r²SCAN single point with band energies (18 atoms, 24 k-points, bands at 5 k-points): 17 s on 4 vCPUs (Intel Xeon).", "r²SCAN+SOC single point with band energies (18 atoms, 24 k-points, with a search for the band edges over many further k-points): 33 s on 16 vCPUs (Intel Xeon).", "Together these used 22 vCPU-minutes."]}}